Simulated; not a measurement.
{"material": "RhTe on GaN(0001)", "family": "contacts to nitride semiconductors", "design": {"semiconductor": "GaN", "face": "(0001)", "contact": "RhTe"}, "name": "RhTe on GaN(0001)", "semiconductor": "GaN", "semiconductor_face": "(0001)", "contact": "RhTe", "contact_structure": "relaxed from COD 4124647", "contact_space_group": "P6_3/mmc", "spin": "none, so any magnetic order is left out", "terminating_element": null, "segregated_element": null, "method": "Periodic cells of alternating semiconductor and contact, each with two interfaces and its own orientation of the contact, which takes the strain. The learned potential PET-MAD chose each cell's endings and arrangement. Our DFT code then relaxed all but the semiconductor's middle in r²SCAN (PAW, 480 eV). A barrier joins r²SCAN's Fermi level to the bulk's HSE06 band edges through the electrostatic potential in that middle, with spin–orbit coupling in the valence edge. It is the named face's, and the interface energy is the mean of that face's and the opposite one's. The interface energy is against the bulk semiconductor and the strained contact, whose strain energy is the learned potential's, at the chemical potentials given, which are in the middle of any range that is left free, and against the pure element for any added atoms. That with no reservoir has each cell at the potentials that favour it least, of those that the two crystals allow. A relaxation has settled once its forces are under 0.12 eV/Å and the next step promises under 0.03 eV, or once they are under 0.35 eV/Å and two steps have gained under 0.03 eV.", "check_against_measurements": {"summary": "This method failed its comparison with measurements on such contacts. Against published electron barriers of 13 contacts on GaN and AlN, it was 1.16 eV off (root mean square), though studies of n-type and p-type layers differ by more than that among themselves. Within one study, the difference between two contacts was 1.00 eV off, which is worse than the 0.42 eV of predicting none. AlGaN₂, BN, most compounds and interface energies are unchecked. That comparison came before the search was made to favour stoichiometric faces, and a rerun of most of its cases was still worse than predicting none. The calculated gaps of GaN and AlN are 3.15 and 5.61 eV, against a measured 3.43 (Liu et al., MRS Proceedings) and 6.02 (Physical Review B 82, 075208, 2010). So these values are this method's, and aren't known to be a real contact's.", "properties": {}}, "notes": ["on this polar face the barrier is rough, as the potential's slope in the semiconductor's middle is followed in a straight line to the face", "every interface is clean and at 0 K; the search lets the outer 3 to 4 Å of each crystal mix, which for a reactive metal can take up most or all of the contact, as that may be only 11 Å thick", "the search is short and can miss the lowest arrangement, and the barriers have no image lowering or band bending", "the k-mesh is shifted to leave out the zone's centre, so states at a band's very edge aren't sampled; a negative barrier means that the Fermi level lies in the band, and its size is rough", "VASP supplied the band edges' small steps from the k-mesh to the true extrema, and the spin–orbit shift", "in choosing the cells, any more or less N than a stoichiometric face has was priced at whichever end of the semiconductor's range of chemical potentials favours it least", "the search could add or remove outer atoms, so the element that meets the contact needn't be the one that usually ends this face"], "caution": "Some of these results are doubtful; see the notes after them.", "electron_barrier_eV": 0.15, "hole_barrier_eV": 3.0, "hse06_band_gap_eV": 3.15, "interface_energy_J_per_m2": 1.54, "interface_energy_with_no_reservoir_J_per_m2": 1.76, "values_are": "means over the cells", "cells_without_a_result": 0, "barrier_standard_error_eV": 0.19, "barrier_standard_error_is": "from the 0.27 eV by which such a contact's cells usually scatter", "chemical_potentials_against_the_elements_eV": {"Ga": -0.65, "N": -0.65, "Rh": -0.34, "Te": -0.34}, "cells": [{"contact_face": "(0001)", "contact_strains_percent": [4.9, 4.9], "area_angstrom2": 61.6, "formula": "Ga63N63Rh21Te24", "electron_barrier_eV": 0.13, "hole_barrier_eV": 3.03, "interface_energy_J_per_m2": 1.56, "rough_electron_barrier_at_the_opposite_face_eV": 1.94, "k_mesh": [4, 4, 1], "largest_force_eV_per_angstrom": 0.107, "relaxation_settled": true, "thickest_mixed_layer_angstrom": 0.0, "contact_atoms": 45, "contact_atoms_over_3.6_angstrom_from_the_semiconductors": 34, "structure_from_the_learned_potential": {"lattice_angstrom": [[-1.594, 8.284, 0.0], [-6.377, -5.523, 0.0], [1.783, 5.388, 39.712]], "species": ["Te", "Te", "Te", "Te", "Rh", "Rh", "Rh", "Rh", "Te", "Rh", "Te", "Te", "Te", "N", "N", "N", "N", "N", "N", "N", "Ga", "Ga", "Ga", "Ga", "Ga", "Ga", "Ga", "N", "N", "N", "N", "N", "N", "N", "Ga", "Ga", "Ga", "Ga", "Ga", "Ga", "Ga", "N", "N", "N", "N", "N", "N", "N", "Ga", "Ga", "Ga", "Ga", "Ga", "Ga", "Ga", "N", "N", "N", "N", "N", "N", "N", "Ga", "Ga", "Ga", "Ga", "Ga", "Ga", "Ga", "N", "N", "N", "N", "N", "N", "N", "Ga", "Ga", "Ga", "Ga", "Ga", "Ga", "Ga", "N", "N", "N", "N", "N", "N", "N", "Ga", "Ga", "Ga", "Ga", "Ga", "Ga", "Ga", "N", "N", "N", "N", "N", "N", "N", "Ga", "Ga", "Ga", "Ga", "Ga", "Ga", "Ga", "N", "N", "N", "N", "N", "N", "N", "Ga", "Ga", "Ga", "Ga", "Ga", "Ga", "Ga", "N", "N", "N", "Ga", "N", "N", "N", "N", "Ga", "Ga", "Ga", "Ga", "Ga", "Ga", "Te", "Te", "Te", "Te", "Rh", "Rh", "Rh", "Rh", "Te", "Te", "Te", "Te", "Rh", "Rh", "Rh", "Rh", "Te", "Te", "Te", "Te", "Rh", "Rh", "Rh", "Rh", "Te", "Te", "Te", "Te", "Rh", "Rh", "Rh", "Rh"], "cartesian_positions_angstrom": [[-3.897, -1.351, -15.589], [-1.453, 5.655, -15.614], [-0.779, 1.516, -15.564], [-4.678, 2.85, -15.541], [-5.035, -3.574, -14.077], [-2.297, 3.557, -14.227], [-5.479, 0.214, -14.138], [-1.579, -0.862, -14.142], [-6.468, -1.791, -12.876], [-4.772, 2.767, -12.84], [-3.31, 0.598, -12.789], [-7.386, 2.599, -12.804], [-3.728, 5.184, -12.816], [-3.227, 5.485, -10.75], [-3.211, 0.05, -10.734], [-7.91, 2.755, -10.741], [-4.776, 2.761, -10.664], [-1.565, 2.758, -10.601], [-4.78, -2.745, -10.58], [-6.393, -0.023, -10.598], [-1.59, -0.919, -10.163], [-6.357, -3.63, -10.052], [-4.828, -0.943, -10.051], [-1.565, 4.572, -10.051], [-3.153, 1.93, -10.026], [-6.31, 1.771, -10.029], [-4.867, 4.582, -10.017], [-1.591, -0.92, -8.194], [-3.193, 1.838, -8.077], [-4.771, 4.595, -8.07], [-4.765, -0.909, -8.074], [-6.374, 1.849, -8.079], [-6.377, -3.699, -8.074], [-1.61, 4.613, -8.077], [-6.375, -0.002, -7.467], [-4.783, -2.759, -7.469], [-1.59, 2.764, -7.466], [-3.179, -0.002, -7.472], [-3.188, 5.531, -7.468], [-0.003, -0.003, -7.473], [-4.78, 2.76, -7.441], [-4.782, -2.763, -5.503], [-6.375, 0.0, -5.505], [-3.178, -0.001, -5.513], [-4.782, 2.76, -5.492], [-0.004, -0.008, -5.514], [-1.593, 2.763, -5.504], [-3.189, 5.534, -5.51], [-6.376, -3.684, -4.877], [-1.594, 4.604, -4.876], [-4.779, -0.92, -4.877], [-6.378, 1.838, -4.872], [-1.593, -0.918, -4.866], [-3.182, 1.841, -4.872], [-4.782, 4.606, -4.873], [-6.377, -3.682, -2.917], [-1.594, 4.602, -2.917], [-4.783, -0.92, -2.917], [-6.377, 1.841, -2.917], [-1.594, -0.92, -2.917], [-3.188, 1.841, -2.917], [-4.783, 4.602, -2.917], [-4.783, -2.761, -2.277], [-6.377, 0.0, -2.277], [-3.188, 0.0, -2.277], [-4.783, 2.761, -2.277], [0.0, 0.0, -2.277], [-1.594, 2.761, -2.277], [-3.188, 5.522, -2.277], [-4.783, -2.761, -0.32], [-6.377, 0.0, -0.32], [-3.188, 0.0, -0.32], [-4.783, 2.761, -0.32], [0.0, 0.0, -0.32], [-1.594, 2.761, -0.32], [-3.188, 5.522, -0.32], [-6.377, -3.682, 0.32], [-1.594, 4.602, 0.32], [-4.783, -0.92, 0.32], [-6.377, 1.841, 0.32], [-1.594, -0.92, 0.32], [-3.188, 1.841, 0.32], [-4.783, 4.602, 0.32], [-6.377, -3.682, 2.277], [-1.594, 4.602, 2.277], [-4.783, -0.92, 2.277], [-6.377, 1.841, 2.277], [-1.594, -0.92, 2.277], [-3.188, 1.841, 2.277], [-4.783, 4.602, 2.277], [-4.783, -2.761, 2.917], [-6.377, 0.0, 2.917], [-3.188, 0.0, 2.917], [-4.783, 2.761, 2.917], [0.0, 0.0, 2.917], [-1.594, 2.761, 2.917], [-3.188, 5.522, 2.917], [-4.784, -2.764, 4.891], [-6.381, -0.001, 4.884], [-3.187, 0.002, 4.88], [-4.784, 2.755, 4.878], [0.0, -0.005, 4.892], [-1.601, 2.764, 4.887], [-3.186, 5.524, 4.882], [-6.388, -3.683, 5.488], [-1.596, 4.606, 5.505], [-4.781, -0.911, 5.488], [-6.37, 1.837, 5.502], [-1.602, -0.922, 5.503], [-3.193, 1.838, 5.504], [-4.774, 4.593, 5.484], [-3.201, 1.84, 7.479], [-4.767, 4.59, 7.454], [-1.605, 4.612, 7.49], [-6.359, 1.826, 7.484], [-1.614, -0.914, 7.485], [-4.775, -0.902, 7.459], [-6.402, -3.685, 7.476], [-4.771, -2.755, 7.97], [-6.373, -0.017, 8.094], [-1.587, 8.256, 8.029], [-1.633, 2.772, 8.076], [-3.198, 0.02, 8.127], [-3.204, 5.536, 8.098], [-4.774, 2.767, 8.117], [-4.792, -2.77, 9.915], [-6.363, -0.038, 10.1], [-1.618, 2.763, 10.086], [-6.379, -3.684, 10.335], [-7.931, 2.737, 10.032], [-3.21, 0.024, 10.123], [-3.213, 5.557, 10.099], [-4.76, 2.792, 10.098], [-4.767, -0.986, 10.68], [-6.335, 1.818, 10.674], [-1.618, 4.621, 10.708], [-1.584, -0.875, 10.697], [-4.824, 4.63, 10.702], [-3.198, 1.867, 10.943], [-5.667, 1.561, 13.241], [-2.076, 4.4, 13.313], [-1.372, 0.102, 13.219], [-4.258, -2.577, 13.007], [-3.134, 1.992, 13.363], [-6.249, -0.596, 14.633], [-7.05, 3.41, 14.474], [-3.694, 6.228, 14.555], [-7.783, 1.198, 15.88], [-4.613, 3.931, 15.91], [-3.786, -0.306, 15.888], [-6.836, -2.992, 15.943], [-2.941, 2.04, 17.018], [-5.936, -0.89, 17.399], [-3.963, 6.184, 17.376], [-6.88, 3.51, 17.327], [-2.23, 4.143, 18.591], [-5.308, 1.492, 18.536], [-1.447, 0.159, 18.507], [-4.579, -2.717, 18.767], [-3.037, 1.787, 19.971], [-6.383, -1.16, 20.067], [-3.84, 5.746, 20.062], [-7.18, 3.035, 19.998], [-6.972, -3.357, 21.384], [-3.673, -0.487, 21.416], [-7.712, 0.832, 21.362], [-4.466, 3.594, 21.462], [-2.832, 1.761, 22.817], [-5.968, -0.88, 22.753], [-3.561, 5.993, 22.785], [-6.774, 3.225, 22.703]]}, "structure_relaxed_in_r2scan": {"lattice_angstrom": [[-1.594, 8.284, 0.0], [-6.377, -5.523, 0.0], [1.778, 5.313, 39.673]], "species": ["Te", "Te", "Te", "Te", "Rh", "Rh", "Rh", "Rh", "Te", "Rh", "Te", "Te", "Te", "N", "N", "N", "N", "N", "N", "N", "Ga", "Ga", "Ga", "Ga", "Ga", "Ga", "Ga", "N", "N", "N", "N", "N", "N", "N", "Ga", "Ga", "Ga", "Ga", "Ga", "Ga", "Ga", "N", "N", "N", "N", "N", "N", "N", "Ga", "Ga", "Ga", "Ga", "Ga", "Ga", "Ga", "N", "N", "N", "N", "N", "N", "N", "Ga", "Ga", "Ga", "Ga", "Ga", "Ga", "Ga", "N", "N", "N", "N", "N", "N", "N", "Ga", "Ga", "Ga", "Ga", "Ga", "Ga", "Ga", "N", "N", "N", "N", "N", "N", "N", "Ga", "Ga", "Ga", "Ga", "Ga", "Ga", "Ga", "N", "N", "N", "N", "N", "N", "N", "Ga", "Ga", "Ga", "Ga", "Ga", "Ga", "Ga", "N", "N", "N", "N", "N", "N", "N", "Ga", "Ga", "Ga", "Ga", "Ga", "Ga", "Ga", "N", "N", "N", "Ga", "N", "N", "N", "N", "Ga", "Ga", "Ga", "Ga", "Ga", "Ga", "Te", "Te", "Te", "Te", "Rh", "Rh", "Rh", "Rh", "Te", "Te", "Te", "Te", "Rh", "Rh", "Rh", "Rh", "Te", "Te", "Te", "Te", "Rh", "Rh", "Rh", "Rh", "Te", "Te", "Te", "Te", "Rh", "Rh", "Rh", "Rh"], "cartesian_positions_angstrom": [[-3.812, -1.337, -15.583], [-1.429, 5.696, -15.606], [-0.78, 1.594, -15.573], [-4.652, 2.87, -15.527], [-5.042, -3.584, -14.044], [-2.318, 3.606, -14.229], [-5.379, 0.208, -14.119], [-1.54, -0.94, -14.077], [-6.463, -1.774, -12.899], [-4.8, 2.729, -12.824], [-3.237, 0.614, -12.764], [-7.409, 2.617, -12.778], [-3.763, 5.178, -12.787], [-3.24, 5.474, -10.75], [-3.207, 0.05, -10.735], [-7.915, 2.752, -10.738], [-4.783, 2.753, -10.669], [-1.572, 2.75, -10.614], [-4.784, -2.749, -10.594], [-6.402, -0.024, -10.611], [-1.597, -0.927, -10.157], [-6.362, -3.63, -10.052], [-4.834, -0.944, -10.065], [-1.572, 4.564, -10.064], [-3.161, 1.925, -10.015], [-6.317, 1.766, -10.024], [-4.876, 4.575, -10.007], [-1.595, -0.924, -8.19], [-3.198, 1.836, -8.069], [-4.776, 4.591, -8.062], [-4.77, -0.913, -8.082], [-6.378, 1.847, -8.074], [-6.381, -3.7, -8.075], [-1.614, 4.608, -8.083], [-6.379, -0.006, -7.473], [-4.787, -2.761, -7.471], [-1.594, 2.762, -7.467], [-3.185, -0.007, -7.472], [-3.189, 5.527, -7.468], [-0.007, -0.005, -7.471], [-4.785, 2.756, -7.432], [-4.785, -2.763, -5.504], [-6.377, -0.002, -5.506], [-3.18, -0.004, -5.511], [-4.784, 2.759, -5.485], [-0.008, -0.008, -5.51], [-1.596, 2.762, -5.503], [-3.192, 5.53, -5.509], [-6.379, -3.684, -4.881], [-1.595, 4.603, -4.88], [-4.782, -0.922, -4.881], [-6.382, 1.836, -4.875], [-1.595, -0.921, -4.869], [-3.185, 1.838, -4.875], [-4.785, 4.606, -4.876], [-6.377, -3.682, -2.917], [-1.594, 4.602, -2.917], [-4.783, -0.92, -2.917], [-6.377, 1.841, -2.917], [-1.594, -0.92, -2.917], [-3.188, 1.841, -2.917], [-4.783, 4.602, -2.917], [-4.783, -2.761, -2.277], [-6.377, 0.0, -2.277], [-3.188, 0.0, -2.277], [-4.783, 2.761, -2.277], [0.0, 0.0, -2.277], [-1.594, 2.761, -2.277], [-3.188, 5.522, -2.277], [-4.783, -2.761, -0.32], [-6.377, 0.0, -0.32], [-3.188, 0.0, -0.32], [-4.783, 2.761, -0.32], [0.0, 0.0, -0.32], [-1.594, 2.761, -0.32], [-3.188, 5.522, -0.32], [-6.377, -3.682, 0.32], [-1.594, 4.602, 0.32], [-4.783, -0.92, 0.32], [-6.377, 1.841, 0.32], [-1.594, -0.92, 0.32], [-3.188, 1.841, 0.32], [-4.783, 4.602, 0.32], [-6.377, -3.682, 2.277], [-1.594, 4.602, 2.277], [-4.783, -0.92, 2.277], [-6.377, 1.841, 2.277], [-1.594, -0.92, 2.277], [-3.188, 1.841, 2.277], [-4.783, 4.602, 2.277], [-4.783, -2.761, 2.917], [-6.377, 0.0, 2.917], [-3.188, 0.0, 2.917], [-4.783, 2.761, 2.917], [0.0, 0.0, 2.917], [-1.594, 2.761, 2.917], [-3.188, 5.522, 2.917], [-4.778, -2.761, 4.886], [-6.376, 0.001, 4.88], [-3.18, 0.004, 4.877], [-4.778, 2.758, 4.877], [0.006, -0.005, 4.885], [-1.596, 2.768, 4.882], [-3.181, 5.527, 4.879], [-6.383, -3.683, 5.49], [-1.59, 4.608, 5.511], [-4.776, -0.908, 5.492], [-6.366, 1.837, 5.508], [-1.594, -0.92, 5.508], [-3.186, 1.842, 5.509], [-4.768, 4.597, 5.491], [-3.187, 1.846, 7.474], [-4.756, 4.596, 7.449], [-1.591, 4.616, 7.486], [-6.35, 1.828, 7.48], [-1.593, -0.913, 7.479], [-4.767, -0.9, 7.451], [-6.389, -3.687, 7.458], [-4.765, -2.755, 7.989], [-6.359, -0.015, 8.117], [-1.571, 8.264, 8.057], [-1.611, 2.773, 8.088], [-3.184, 0.017, 8.124], [-3.191, 5.536, 8.116], [-4.765, 2.771, 8.124], [-4.778, -2.766, 9.913], [-6.346, -0.038, 10.107], [-1.596, 2.775, 10.076], [-6.358, -3.673, 10.409], [-7.91, 2.745, 10.045], [-3.183, 0.021, 10.093], [-3.197, 5.562, 10.096], [-4.752, 2.792, 10.089], [-4.732, -0.98, 10.705], [-6.318, 1.818, 10.715], [-1.604, 4.624, 10.739], [-1.567, -0.872, 10.723], [-4.811, 4.632, 10.718], [-3.18, 1.86, 10.888], [-5.644, 1.568, 13.274], [-2.12, 4.407, 13.329], [-1.402, 0.073, 13.222], [-4.278, -2.574, 12.988], [-3.11, 1.989, 13.288], [-6.295, -0.569, 14.688], [-7.113, 3.328, 14.561], [-3.744, 6.229, 14.588], [-7.835, 1.172, 15.964], [-4.685, 3.964, 15.977], [-3.851, -0.292, 15.946], [-6.904, -2.978, 15.984], [-3.043, 2.077, 17.048], [-5.966, -0.882, 17.431], [-4.069, 6.211, 17.362], [-6.961, 3.547, 17.356], [-2.244, 4.163, 18.615], [-5.347, 1.522, 18.572], [-1.49, 0.14, 18.561], [-4.62, -2.73, 18.837], [-3.044, 1.826, 19.975], [-6.41, -1.205, 20.088], [-3.842, 5.793, 20.052], [-7.256, 3.031, 20.019], [-6.978, -3.376, 21.397], [-3.716, -0.463, 21.389], [-7.715, 0.791, 21.327], [-4.374, 3.637, 21.479], [-2.824, 1.746, 22.826], [-6.008, -0.945, 22.777], [-3.475, 5.874, 22.808], [-6.64, 3.253, 22.654]]}}, {"contact_face": "(10-10)", "contact_strains_percent": [5.7, -3.2], "area_angstrom2": 70.4, "formula": "Ga67N64Rh25Te27", "electron_barrier_eV": 0.18, "hole_barrier_eV": 2.98, "interface_energy_J_per_m2": 1.53, "rough_electron_barrier_at_the_opposite_face_eV": 1.95, "k_mesh": [6, 2, 1], "largest_force_eV_per_angstrom": 0.105, "relaxation_settled": true, "thickest_mixed_layer_angstrom": 0.0, "contact_atoms": 52, "contact_atoms_over_3.6_angstrom_from_the_semiconductors": 38, "structure_from_the_learned_potential": {"lattice_angstrom": [[0.0, 5.523, 0.0], [-12.754, 0.0, 0.0], [0.899, 1.502, 37.522]], "species": ["Te", "Te", "Te", "Rh", "Rh", "Rh", "Rh", "Rh", "Rh", "Te", "Te", "Te", "Rh", "Ga", "Ga", "Ga", "N", "N", "N", "N", "N", "N", "N", "N", "Ga", "Ga", "Ga", "Ga", "Ga", "Ga", "Ga", "Ga", "N", "N", "N", "N", "N", "N", "N", "N", "Ga", "Ga", "Ga", "Ga", "Ga", "Ga", "Ga", "Ga", "N", "N", "N", "N", "N", "N", "N", "N", "Ga", "Ga", "Ga", "Ga", "Ga", "Ga", "Ga", "Ga", "N", "N", "N", "N", "N", "N", "N", "N", "Ga", "Ga", "Ga", "Ga", "Ga", "Ga", "Ga", "Ga", "N", "N", "N", "N", "N", "N", "N", "N", "Ga", "Ga", "Ga", "Ga", "Ga", "Ga", "Ga", "Ga", "N", "N", "N", "N", "N", "N", "N", "N", "Ga", "Ga", "Ga", "Ga", "Ga", "Ga", "Ga", "Ga", "N", "N", "N", "N", "N", "N", "N", "N", "Ga", "Ga", "Ga", "Ga", "Ga", "Ga", "Ga", "Ga", "N", "N", "N", "N", "N", "N", "N", "N", "Ga", "Ga", "Ga", "Ga", "Ga", "Ga", "Ga", "Ga", "Te", "Te", "Te", "Te", "Te", "Te", "Rh", "Rh", "Rh", "Rh", "Rh", "Rh", "Te", "Te", "Te", "Te", "Te", "Te", "Rh", "Rh", "Rh", "Rh", "Rh", "Rh", "Te", "Te", "Te", "Te", "Te", "Te", "Rh", "Rh", "Rh", "Rh", "Rh", "Rh", "Te", "Te", "Te"], "cartesian_positions_angstrom": [[-0.507, 4.54, -12.984], [-9.064, 4.51, -12.986], [-4.781, 4.514, -12.946], [-7.013, 0.357, -11.892], [-2.66, 0.415, -11.886], [-11.195, 0.412, -11.851], [-2.55, 3.155, -11.849], [-6.921, 3.096, -11.846], [-11.128, 3.128, -11.799], [-0.501, 1.774, -10.65], [-9.066, 1.76, -10.653], [-4.795, 1.765, -10.536], [-4.786, 4.576, -10.271], [-11.151, 4.56, -9.904], [-2.299, 4.553, -9.844], [-7.265, 4.505, -9.843], [-7.934, 4.591, -8.093], [-1.628, 4.6, -8.094], [-11.158, 4.595, -8.064], [-4.78, 4.606, -8.082], [-6.352, 1.849, -8.057], [-3.208, 1.85, -8.053], [-12.768, 1.844, -8.102], [-9.549, 1.839, -8.094], [-4.779, 2.768, -7.466], [-0.043, 0.023, -7.484], [-9.518, 0.018, -7.482], [-1.633, 2.725, -7.478], [-7.93, 2.718, -7.474], [-6.316, 0.065, -7.43], [-3.246, 0.068, -7.423], [-11.158, 2.704, -7.484], [-9.559, -0.008, -5.528], [-11.158, 2.752, -5.522], [-6.375, 0.001, -5.482], [-7.976, 2.763, -5.506], [-3.189, 0.002, -5.478], [-4.782, 2.773, -5.479], [-0.003, -0.006, -5.529], [-1.585, 2.766, -5.508], [-11.158, 4.597, -4.886], [-0.004, 1.84, -4.877], [-7.963, 4.597, -4.873], [-9.559, 1.838, -4.877], [-4.782, 4.598, -4.86], [-6.371, 1.851, -4.874], [-1.598, 4.598, -4.872], [-3.191, 1.853, -4.875], [-11.16, 4.602, -2.917], [0.0, 1.841, -2.917], [-7.971, 4.602, -2.917], [-9.565, 1.841, -2.917], [-4.783, 4.602, -2.917], [-6.377, 1.841, -2.917], [-1.594, 4.602, -2.917], [-3.188, 1.841, -2.917], [-9.565, 0.0, -2.277], [-11.16, 2.761, -2.277], [-6.377, 0.0, -2.277], [-7.971, 2.761, -2.277], [-3.188, 0.0, -2.277], [-4.783, 2.761, -2.277], [0.0, 0.0, -2.277], [-1.594, 2.761, -2.277], [-9.565, 0.0, -0.32], [-11.16, 2.761, -0.32], [-6.377, 0.0, -0.32], [-7.971, 2.761, -0.32], [-3.188, 0.0, -0.32], [-4.783, 2.761, -0.32], [0.0, 0.0, -0.32], [-1.594, 2.761, -0.32], [-11.16, 4.602, 0.32], [0.0, 1.841, 0.32], [-7.971, 4.602, 0.32], [-9.565, 1.841, 0.32], [-4.783, 4.602, 0.32], [-6.377, 1.841, 0.32], [-1.594, 4.602, 0.32], [-3.188, 1.841, 0.32], [-11.16, 4.602, 2.277], [0.0, 1.841, 2.277], [-7.971, 4.602, 2.277], [-9.565, 1.841, 2.277], [-4.783, 4.602, 2.277], [-6.377, 1.841, 2.277], [-1.594, 4.602, 2.277], [-3.188, 1.841, 2.277], [-9.565, 0.0, 2.917], [-11.16, 2.761, 2.917], [-6.377, 0.0, 2.917], [-7.971, 2.761, 2.917], [-3.188, 0.0, 2.917], [-4.783, 2.761, 2.917], [0.0, 0.0, 2.917], [-1.594, 2.761, 2.917], [-9.572, -0.008, 4.876], [-11.168, 2.765, 4.885], [-6.371, -0.009, 4.878], [-7.972, 2.762, 4.888], [-3.188, -0.002, 4.888], [-4.776, 2.765, 4.888], [-0.004, -0.001, 4.89], [-1.597, 2.765, 4.892], [-11.165, 4.605, 5.504], [-0.006, 1.84, 5.502], [-7.972, 4.615, 5.487], [-9.576, 1.832, 5.472], [-4.777, 4.605, 5.51], [-6.368, 1.831, 5.473], [-1.597, 4.606, 5.513], [-3.186, 1.835, 5.505], [-9.58, 1.818, 7.437], [-6.367, 1.817, 7.437], [-3.192, 1.83, 7.487], [-0.005, 1.843, 7.482], [-7.974, 4.626, 7.469], [-11.166, 4.609, 7.493], [-4.776, 4.608, 7.505], [-1.598, 4.61, 7.504], [-7.973, 2.754, 7.945], [-4.795, 2.753, 8.054], [-11.15, 2.758, 8.052], [-1.604, 2.762, 8.078], [-6.372, -0.001, 8.097], [-9.576, 0.001, 8.098], [-12.759, 0.01, 8.106], [-3.183, 0.004, 8.138], [-7.978, 2.755, 9.851], [-4.835, 2.737, 10.014], [-11.119, 2.749, 10.018], [-1.613, 2.752, 10.051], [-12.755, 0.026, 10.122], [-6.378, 5.519, 10.175], [-3.174, 0.003, 10.191], [-9.579, -0.003, 10.174], [-6.446, 1.878, 10.638], [-7.98, 4.544, 10.63], [-12.741, 1.875, 10.654], [-9.517, 1.876, 10.646], [-1.563, 4.559, 10.768], [-3.218, 1.871, 10.711], [-4.785, 4.559, 10.75], [-11.18, 4.567, 10.746], [-8.072, 2.923, 12.803], [-12.51, 3.47, 12.86], [-3.86, 3.298, 12.938], [-1.776, 0.617, 14.249], [-10.266, 0.484, 14.247], [-5.996, 0.409, 14.269], [-12.371, 1.939, 15.312], [-3.79, 4.676, 15.349], [-8.134, 4.611, 15.339], [-3.959, 1.888, 15.361], [-12.43, 4.72, 15.331], [-8.123, 1.833, 15.328], [-10.263, 3.281, 16.392], [-1.751, 3.281, 16.428], [-6.023, 3.268, 16.424], [-12.388, 0.536, 17.608], [-3.885, 0.512, 17.637], [-8.136, 0.509, 17.617], [-1.771, 1.9, 18.736], [-6.034, 1.889, 18.765], [-10.254, 1.902, 18.721], [-1.743, 4.664, 18.759], [-6.004, 4.652, 18.729], [-10.271, 4.664, 18.708], [-12.387, 3.294, 19.843], [-3.888, 3.275, 19.885], [-8.141, 3.27, 19.843], [-1.763, 0.528, 21.088], [-6.008, 0.497, 21.088], [-10.263, 0.515, 21.056], [-3.902, 1.894, 22.216], [-8.155, 1.884, 22.174], [-12.393, 1.902, 22.172], [-3.872, 4.644, 22.21], [-8.134, 4.646, 22.177], [-12.371, 4.665, 22.181], [-1.733, 3.283, 23.321], [-6.04, 3.261, 23.318], [-10.265, 3.279, 23.276]]}, "structure_relaxed_in_r2scan": {"lattice_angstrom": [[0.0, 5.523, 0.0], [-12.754, 0.0, 0.0], [1.331, 1.622, 37.561]], "species": ["Te", "Te", "Te", "Rh", "Rh", "Rh", "Rh", "Rh", "Rh", "Te", "Te", "Te", "Rh", "Ga", "Ga", "Ga", "N", "N", "N", "N", "N", "N", "N", "N", "Ga", "Ga", "Ga", "Ga", "Ga", "Ga", "Ga", "Ga", "N", "N", "N", "N", "N", "N", "N", "N", "Ga", "Ga", "Ga", "Ga", "Ga", "Ga", "Ga", "Ga", "N", "N", "N", "N", "N", "N", "N", "N", "Ga", "Ga", "Ga", "Ga", "Ga", "Ga", "Ga", "Ga", "N", "N", "N", "N", "N", "N", "N", "N", "Ga", "Ga", "Ga", "Ga", "Ga", "Ga", "Ga", "Ga", "N", "N", "N", "N", "N", "N", "N", "N", "Ga", "Ga", "Ga", "Ga", "Ga", "Ga", "Ga", "Ga", "N", "N", "N", "N", "N", "N", "N", "N", "Ga", "Ga", "Ga", "Ga", "Ga", "Ga", "Ga", "Ga", "N", "N", "N", "N", "N", "N", "N", "N", "Ga", "Ga", "Ga", "Ga", "Ga", "Ga", "Ga", "Ga", "N", "N", "N", "N", "N", "N", "N", "N", "Ga", "Ga", "Ga", "Ga", "Ga", "Ga", "Ga", "Ga", "Te", "Te", "Te", "Te", "Te", "Te", "Rh", "Rh", "Rh", "Rh", "Rh", "Rh", "Te", "Te", "Te", "Te", "Te", "Te", "Rh", "Rh", "Rh", "Rh", "Rh", "Rh", "Te", "Te", "Te", "Te", "Te", "Te", "Rh", "Rh", "Rh", "Rh", "Rh", "Rh", "Te", "Te", "Te"], "cartesian_positions_angstrom": [[-0.572, 4.502, -13.097], [-9.139, 4.51, -13.06], [-4.803, 4.416, -12.991], [-7.0, 0.036, -12.041], [-2.758, 0.16, -12.079], [-11.302, 0.21, -12.012], [-2.08, 2.893, -11.601], [-6.398, 2.811, -11.607], [-10.638, 2.933, -11.629], [-0.048, 1.793, -10.477], [-8.656, 1.634, -10.61], [-4.234, 1.747, -10.453], [-4.724, 4.687, -10.227], [-11.025, 4.538, -9.94], [-2.179, 4.582, -9.914], [-7.204, 4.409, -9.848], [-7.917, 4.574, -8.101], [-1.627, 4.621, -8.106], [-11.146, 4.595, -8.085], [-4.787, 4.611, -8.068], [-6.38, 1.852, -7.991], [-3.247, 1.846, -8.088], [-12.753, 1.844, -8.174], [-9.532, 1.832, -8.034], [-4.832, 2.776, -7.452], [-0.015, 0.005, -7.501], [-9.498, 0.018, -7.486], [-1.644, 2.738, -7.532], [-7.943, 2.718, -7.431], [-6.334, 0.067, -7.427], [-3.252, 0.044, -7.432], [-11.117, 2.712, -7.494], [-9.559, -0.014, -5.518], [-11.178, 2.752, -5.524], [-6.377, -0.005, -5.464], [-7.979, 2.766, -5.46], [-3.186, 0.005, -5.484], [-4.771, 2.776, -5.469], [-0.0, -0.003, -5.544], [-1.589, 2.761, -5.551], [-11.154, 4.595, -4.892], [-0.009, 1.839, -4.887], [-7.967, 4.597, -4.864], [-9.567, 1.836, -4.886], [-4.786, 4.603, -4.86], [-6.373, 1.849, -4.879], [-1.595, 4.599, -4.889], [-3.189, 1.853, -4.878], [-11.16, 4.602, -2.917], [0.0, 1.841, -2.917], [-7.971, 4.602, -2.917], [-9.565, 1.841, -2.917], [-4.783, 4.602, -2.917], [-6.377, 1.841, -2.917], [-1.594, 4.602, -2.917], [-3.188, 1.841, -2.917], [-9.565, 0.0, -2.277], [-11.16, 2.761, -2.277], [-6.377, 0.0, -2.277], [-7.971, 2.761, -2.277], [-3.188, 0.0, -2.277], [-4.783, 2.761, -2.277], [0.0, 0.0, -2.277], [-1.594, 2.761, -2.277], [-9.565, 0.0, -0.32], [-11.16, 2.761, -0.32], [-6.377, 0.0, -0.32], [-7.971, 2.761, -0.32], [-3.188, 0.0, -0.32], [-4.783, 2.761, -0.32], [0.0, 0.0, -0.32], [-1.594, 2.761, -0.32], [-11.16, 4.602, 0.32], [0.0, 1.841, 0.32], [-7.971, 4.602, 0.32], [-9.565, 1.841, 0.32], [-4.783, 4.602, 0.32], [-6.377, 1.841, 0.32], [-1.594, 4.602, 0.32], [-3.188, 1.841, 0.32], [-11.16, 4.602, 2.277], [0.0, 1.841, 2.277], [-7.971, 4.602, 2.277], [-9.565, 1.841, 2.277], [-4.783, 4.602, 2.277], [-6.377, 1.841, 2.277], [-1.594, 4.602, 2.277], [-3.188, 1.841, 2.277], [-9.565, 0.0, 2.917], [-11.16, 2.761, 2.917], [-6.377, 0.0, 2.917], [-7.971, 2.761, 2.917], [-3.188, 0.0, 2.917], [-4.783, 2.761, 2.917], [0.0, 0.0, 2.917], [-1.594, 2.761, 2.917], [-9.571, -0.008, 4.868], [-11.167, 2.765, 4.878], [-6.368, -0.01, 4.87], [-7.97, 2.761, 4.882], [-3.186, -0.0, 4.884], [-4.774, 2.766, 4.882], [-0.003, 0.001, 4.885], [-1.596, 2.765, 4.887], [-11.164, 4.605, 5.513], [-0.005, 1.842, 5.513], [-7.97, 4.617, 5.492], [-9.577, 1.83, 5.479], [-4.774, 4.606, 5.522], [-6.364, 1.829, 5.481], [-1.596, 4.606, 5.523], [-3.185, 1.836, 5.518], [-9.58, 1.816, 7.426], [-6.362, 1.814, 7.427], [-3.187, 1.833, 7.482], [-0.004, 1.846, 7.476], [-7.969, 4.63, 7.455], [-11.165, 4.609, 7.485], [-4.769, 4.608, 7.5], [-1.596, 4.611, 7.496], [-7.97, 2.753, 7.957], [-4.794, 2.75, 8.082], [-11.147, 2.756, 8.076], [-1.601, 2.767, 8.11], [-6.368, -0.004, 8.12], [-9.572, -0.002, 8.115], [-12.758, 0.011, 8.129], [-3.176, 0.006, 8.166], [-7.973, 2.75, 9.837], [-4.831, 2.734, 10.02], [-11.116, 2.745, 10.022], [-1.607, 2.765, 10.063], [-12.746, 0.024, 10.11], [-6.377, 5.511, 10.157], [-3.17, 0.006, 10.18], [-9.572, -0.008, 10.147], [-6.449, 1.873, 10.667], [-7.978, 4.527, 10.643], [-12.74, 1.874, 10.69], [-9.506, 1.874, 10.674], [-1.554, 4.576, 10.84], [-3.21, 1.881, 10.739], [-4.771, 4.556, 10.778], [-11.177, 4.566, 10.759], [-8.05, 2.846, 12.783], [-12.497, 3.479, 12.888], [-3.91, 3.298, 12.992], [-1.73, 0.683, 14.225], [-10.254, 0.482, 14.266], [-5.99, 0.382, 14.376], [-12.255, 1.955, 15.378], [-3.586, 4.656, 15.271], [-7.995, 4.73, 15.624], [-4.136, 1.891, 15.461], [-12.5, 4.731, 15.276], [-8.262, 1.971, 15.265], [-10.26, 3.375, 16.376], [-1.687, 3.274, 16.43], [-6.053, 3.262, 16.549], [-12.334, 0.534, 17.61], [-3.798, 0.363, 17.583], [-8.198, 0.801, 17.643], [-2.145, 1.971, 18.735], [-6.375, 2.036, 18.919], [-10.575, 2.09, 18.786], [-1.536, 4.72, 18.719], [-5.864, 4.799, 18.755], [-10.051, 4.819, 18.623], [-12.436, 3.406, 19.975], [-4.0, 3.28, 19.989], [-8.166, 3.551, 19.948], [-1.884, 0.617, 20.997], [-6.047, 0.538, 21.09], [-10.322, 0.599, 20.969], [-4.097, 1.786, 22.166], [-8.285, 1.819, 21.91], [-12.575, 1.765, 22.004], [-3.418, 4.531, 22.406], [-7.689, 4.56, 22.453], [-11.871, 4.565, 22.353], [-1.321, 3.39, 23.421], [-5.626, 3.395, 23.528], [-9.873, 3.309, 23.367]]}}], "notes_on_the_results": {"notes": ["at electron barriers under 0.29 eV the Fermi level is inside r²SCAN's own conduction band, whose electrons may hold the barrier up", "the search could add or remove atoms at the chemical potentials given, as if from a reservoir, and the interface energy includes what that gained; had the two crystals been their only source, with pure elements left over, the same cells would give 1.76 J/m², or less if those elements reacted in turn"]}, "run_times": ["structure search with the learned potential PET-MAD, 2 runs (171 to 183 atoms): 1,013 to 1,052 s each on 16 vCPUs (AMD EPYC).", "r²SCAN relaxation in our DFT code, 2 runs (171 to 183 atoms): 225 to 1,154 s each on 16 vCPUs (AMD EPYC).", "r²SCAN single point in our DFT code (171 atoms): 1,065 s on 16 vCPUs (AMD EPYC).", "r²SCAN single point in our DFT code (183 atoms): 414 s on 16 vCPUs (Intel Xeon)."]}